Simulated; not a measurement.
{"formula": "Ba2AlRuO6", "space_group": "Fm-3m", "property": "effective masses", "method": {"name": "r²SCAN without spin–orbit coupling or phonons, as the bare bands' conductivity masses, averaged over each edge's carriers at 300 K", "program": "The DFT code and BoltzTraP2 26.3.1", "known_error": "We have no test on magnets, whose masses depend strongly on the functional."}, "notes": ["The distance to the next band is the least at one k-point, among the states within 0.1 eV of the edge.", "The masses are averaged over magnetic domains.", "The moments are held in their order, which a real crystal may have lost at 300 K. Another order, even of nearly the same energy, can halve or double a heavy mass.", "The remaining notes are on the crystal's structure and ground state.", "r²SCAN can choose the wrong magnetic order, or give one to a crystal that really has none."], "caution": "Some of these results are doubtful; see the notes after them.", "values": {"electron_mass_mₑ": 1.1, "electron_density_of_states_mass_mₑ": 1.6, "effective_density_of_conduction_states_at_300_K_per_cm3": 5e+19, "distance_to_the_next_conduction_band_of_its_spin_eV": 0.49, "hole_mass_mₑ": 2.6, "hole_density_of_states_mass_mₑ": 3.1, "effective_density_of_valence_states_at_300_K_per_cm3": 1.4e+20, "distance_to_the_next_valence_band_of_its_spin_eV": 0.32}, "structure": {"cell": {"a": 7.894}, "sites": [["Ba", "8c", 0.25, 0.25, 0.25], ["Al", "4a", 0, 0, 0], ["Ru", "4b", 0.5, 0.5, 0.5], ["O", "24e", 0.2485, 0, 0]], "relaxed_in": "r²SCAN", "starting_structure": "a calculated one from the Alexandria database"}, "ground_state": {"method": "r²SCAN", "program": "dft", "energy_above_hull_meV_per_atom": 28, "magnetic_order": "antiferromagnetic"}, "notes_on_the_results": {"notes": ["The gap of these bands, 0.76 eV, is well under HSE06's, 2.00, so their edges may be other states than the real ones, or have other shapes.", "The magnetic cell is twice as large as the crystal's primitive cell. That folds the bands, so the next band can be the same one, brought from another wavevector.", "The remaining notes are on the crystal's structure and ground state.", "The crystal lies 28 meV per atom above another structure of this formula, one from our own calculations in space group P-3m1.", "Without a U, the gap in r²SCAN of a compound with moments on an open d shell can be several times too narrow.", "The ground state leaves out spin–orbit coupling, which is strong on Ru, and can change or remove the moments, and with them the order and any gap."]}, "run_times": {"this_property": ["r²SCAN single point with band energies, 5 runs (20 atoms, 150 k-points, spin-polarised): from 11 s (bands at 32 k-points) to 30 s (bands at 320 k-points) on 16 vCPUs (AMD EPYC), summing to 2.0 min.", "BoltzTraP2, band interpolation and Boltzmann transport (20 atoms, 12 bands, 387 irreducible k-points): 7 s on 4 vCPUs (AMD EPYC).", "Together these used 32 vCPU-minutes."]}}